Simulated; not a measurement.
{"formula": "BeZnSn2As4", "space_group": "I-4", "property": "point defect", "of": {"defect": "Zn vacancy"}, "method": {"name": "HSE06 supercell at one k-point, with the atoms held where r²SCAN left them after a search in PBEsol, and corrected for its size", "program": "VASP 6.6.1, with our DFT code for the band gap and the permittivities, our DFT code for the step to the valence-band top, and pydefect 0.10.1 for the correction", "known_error": "This sort of defect wasn't checked systematically, but donors' levels deeper than 0.1 eV were 0.3 eV from measured ones on average, and anion vacancies' 0.5 eV. Any check of this hybrid's levels against measurement, here or in the notes, used r²SCAN's step from the supercell's highest filled level to the valence-band top. None was repeated with the hybrid's own step, which is used here. That step is calculated in our DFT code, and is taken to be the same in VASP."}, "notes": ["Charges from +2 to −2 were calculated, in a supercell of 48 atoms whose images lie 10.7 Å apart. There, at one mean-value k-point, away from Γ, VASP relaxed 25 defect structures with PBEsol, and then, with r²SCAN, the best at each charge that the defect held. A relaxation stops, often at its first step in the second functional, once it is predicted to gain under 4 meV more in the first or 8 meV in the second, and that gain is counted. One that runs out of steps may have up to 50 meV left. The size correction (after Kumagai and Oba) uses a static permittivity of 14.3 to 14.4 by axis.", "The remaining notes are on the crystal's structure and ground state.", "With spin–orbit coupling a gap in r²SCAN is usually too narrow, so it needn't be nearer the real one than the gap without."], "caution": "Some of these results are doubtful; see the notes after them.", "values": {"host_band_gap_eV": 1.15, "stable_charges": null, "transition_levels": [{"charges": "+2/+1", "above_valence_band_eV": 0.08, "below_conduction_band_eV": 1.07}, {"charges": "+1/-1", "above_valence_band_eV": null, "below_conduction_band_eV": null}, {"charges": "-1/-2", "above_valence_band_eV": null, "below_conduction_band_eV": null}]}, "structure": {"cell": {"a": 5.73, "c": 11.554}, "sites": [["Be", "2a", 0, 0, 0], ["Zn", "2c", 0, 0.5, 0.25], ["Sn", "2b", 0, 0, 0.5], ["Sn", "2d", 0, 0.5, 0.75], ["As", "8g", 0.2119, 0.2362, 0.1197]], "relaxed_in": "r²SCAN", "starting_structure": "a calculated one from the Open Quantum Materials Database"}, "ground_state": {"method": "r²SCAN", "program": "our DFT code", "energy_above_hull_meV_per_atom": 5, "magnetic_order": "none"}, "notes_on_the_results": {"notes": ["VASP then ran HSE06 on five of the defect's structures and on the perfect cell, with the atoms held. Those are the states that were stable in r²SCAN or might become so, and the hybrid hasn't tested any other charge. The valence-band top is the perfect cell's highest level, moved by HSE06's own step from its k-point to the true top, and the gap of 1.2 eV is HSE06's by our DFT code. These values leave out spin–orbit coupling, which narrows the ground state's gap by 0.11 eV. The step from the perfect cell's highest filled level to the valence-band top is 0.55 eV, by two HSE06 runs in our DFT code on r²SCAN's structures: the perfect supercell at its one k-point, and the crystal's own cell on a k-mesh. Having only one k-point shifts that level, usually downwards through the exact exchange, and counting the step from it cancels that error.", "At a charge of 0 its lowest structure was run only without spin, between two states that have spin. So a lower state there may have been missed, and the level that skips it isn't settled.", "A carrier is widely spread in the hybrid. In so small a cell its exchange with itself and the size correction then make its level too deep, so that isn't settled. In our tests such acceptors came out 0.15 to 0.35 eV deeper than measured.", "A hybrid can put a charge's structures and spins in another order than r²SCAN does, and tends to favour bonds between anions. So any other one that r²SCAN had relaxed was to be repeated too, if by r²SCAN's differences of energy it would come within 0.2 eV of being stable in HSE06, or within 0.8 eV where it has more such bonds than r²SCAN's choice. None came so near.", "As the Fermi level rises through the gap, the defect's charge seems to go from +2 to +1, then −1, then −2. (+2/+1) lies 0.08 eV above the valence-band top and 1.07 eV below the conduction-band bottom. (+1/−1) isn't settled, and came out 0.29 eV above the valence-band top and 0.86 eV below the conduction-band bottom. It takes more than one electron at once, but there the charge 0 lies 0.03 eV higher, so near that a negative U isn't shown. (−1/−2) isn't settled, and came out 0.36 eV above the valence-band top and 0.79 eV below the conduction-band bottom.", "Counting from the valence-band top, the study from r²SCAN's energies, in the same gap, has (+2/+1) at 0.02 eV; (+1/0) at 0.27 eV; (0/−2) at 0.29 eV.", "At a charge of −2, its 4 nearest As (at first 2.45 Å away) move about 0.2 Å inwards. At a charge of −1, with one unpaired electron and 55% of the atoms' spin on two As, its 4 nearest As (at first 2.45 Å away) move about 0.15 Å inwards. At a charge of +1, with one unpaired electron and 65% of the atoms' spin on two Sn and two As, one As atom nearby moves 2.2 Å, into the empty site, and then has 3 As at 2.50 to 2.55 Å. At a charge of +2, one As atom nearby moves 2.3 Å, into the empty site, and then has 3 As at 2.49 to 2.52 Å.", "At a charge of −1 a carrier has a wide orbital, which in so small a cell gains up to 0.11 eV too much by exchange with itself, so it may be bound that much less.", "At a charge of 0 or above, the vacancy's holes can bond the anions around it in many ways. So further starting structures brought those anions together, or moved one towards the empty site. The most promising new structures, if any, were also relaxed in r²SCAN, and count where it finds them clearly lower. A still lower one isn't ruled out. That near the valence-band top, and at so high a charge, (+2/+1) may not lie in the gap at all, given the error of the correction for the cell's size.", "At a charge of +1 and +2 it has in effect become As on Zn's site beside a vacancy of As. No barrier to that change was calculated, so a plain vacancy may persist, with other levels. Only the nearest neighbours are listed, so longer bonds may be left out.", "The remaining notes are on the crystal's structure and ground state.", "At its size, the gap in r²SCAN is typically 20 to 40% too narrow, by our tests, and can be under half the real one."]}, "run_times": {"this_property": ["Our DFT code, r²SCAN single point (8 atoms, 4×4×4 k-mesh): 10 s on 4 vCPUs (Intel Xeon Platinum 8488C).", "Our DFT code, HSE06 single point with band energies (8 atoms, 75 k-points, bands at 2 k-points): 56 s on 16 vCPUs (AMD EPYC).", "Our DFT code, r²SCAN single point with band energies (8 atoms, 5×5×5 k-mesh, bands at 4 k-points): 11 s on 4 vCPUs (Intel Xeon Platinum 8488C).", "Our DFT code, r²SCAN DFPT Γ-point phonons, permittivity and Born charges with their ground state (8 atoms, 200 k-points, further k-points of its own for the field's response): 5.3 min on 4 vCPUs (Intel Xeon 6975P-C).", "pydefect, finite-size charge corrections, 27 runs: 2 to 3 s each on 4 vCPUs, summing to 58 s.", "Our DFT code, HSE06 single point of the perfect supercell for the step to the valence-band top (48 atoms, 1 k-point): 10 s on 16 vCPUs (Intel Xeon).", "Our DFT code, HSE06 single point with band edges for the step to the valence-band top (8 atoms, 125 k-points): 10 s on 16 vCPUs (Intel Xeon).", "Its runs, timed or not, include those on the perfect crystal, and the semilocal search for the defect's structures."]}}